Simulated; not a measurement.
{"formula": "C7H5ClN4", "space_group": "P-1", "property": "orbital make-up of the electronic states", "method": {"name": "r²SCAN+rVV10, with Löwdin's projections of the states", "program": "our DFT code", "known_error": "In our tests on 61 crystals, our DFT code and VASP agreed within 0.05 eV on a centre and 1 point on a share nine times in ten, but another choice of orbitals often changes a share by 10 to 60% of itself, and typically moves a centre by 0.1 eV, or by 0.3 for an early metal's d and 0.7 for a metal's p."}, "notes": ["Our DFT code projects the states on free atoms' orbitals, made orthogonal by Löwdin's method, and our own script averages over energy, so counts and shares are approximate.", "A shell's centre is the mean energy of the middle 80% of its filled states, over all its element's atoms, and its marks are the means around their 10% and 90% points. Its count includes its share of the bonds, so a formally empty shell has one too.", "Energies are from the valence-band top, and states are counted down to −12 eV. A shell may have gaps between its marks, so its centre is a mean and needn't be a level. Weight in a distant band can pull a mark far out, and the centre too.", "The shares of the highest filled and the lowest empty state are means over any states that are degenerate with them. Those within 0.3 eV can differ, since a flatter band nearby can outweigh that state.", "The rest of the states lies in shells that aren't named, such as most elements' outer s, or in no orbital, as between the atoms.", "The remaining notes are on the crystal's structure and ground state.", "In a crystal of molecules, the gap in r²SCAN+rVV10 was typically 35 to 45% narrower than by G₀W₀ in our tests."], "caution": "Some of these results are doubtful; see the notes after them.", "values": {"filled_shells": {"C 2p": {"electrons_per_atom": 2.7, "centre_eV": -5.03, "lower_mark_eV": -9.8, "upper_mark_eV": -0.8}, "H 1s": {"electrons_per_atom": 0.7, "centre_eV": -6.26, "lower_mark_eV": -10.2, "upper_mark_eV": -4.2}, "N 2p": {"electrons_per_atom": 3.3, "centre_eV": -4.21, "lower_mark_eV": -10.1, "upper_mark_eV": -0.4}, "Cl 3p": {"electrons_per_atom": 5.1, "centre_eV": -3.17, "lower_mark_eV": -6.7, "upper_mark_eV": -1.5}}, "shares_within_0.3_eV_of_the_valence_band_top_percent": {"N 2p": 49, "C 2p": 34, "Cl 3p": 6, "H 1s": 1, "the rest": 10}, "shares_within_0.3_eV_of_the_conduction_band_bottom_percent": {"C 2p": 49, "N 2p": 47, "the rest": 4}, "shares_of_the_highest_filled_state_percent": {"C 2p": 46, "N 2p": 39, "Cl 3p": 13, "the rest": 2}, "shares_of_the_lowest_empty_state_percent": {"N 2p": 50, "C 2p": 46, "the rest": 4}}, "structure": {"cell": {"a": 5.614, "b": 6.177, "c": 11.011, "alpha": 81.87, "beta": 77.72, "gamma": 86.98}, "sites": [["C", "2i", 0.0234, 0.2549, 0.4631], ["C", "2i", 0.1106, 0.2766, 0.3359], ["C", "2i", 0.1164, 0.8088, 0.1544], ["C", "2i", 0.1192, 0.2051, 0.8692], ["C", "2i", 0.1979, 0.2425, 0.5378], ["C", "2i", 0.2716, 0.2246, 0.753], ["C", "2i", 0.3633, 0.2838, 0.2952], ["H", "2i", 0.0115, 0.711, 0.7289], ["H", "2i", 0.1697, 0.7515, 0.4957], ["H", "2i", 0.1696, 0.2024, 0.9585], ["H", "2i", 0.2885, 0.8272, 0.0882], ["H", "2i", 0.4668, 0.2379, 0.7224], ["N", "2i", 0.1132, 0.7972, 0.2758], ["N", "2i", 0.1262, 0.2227, 0.6684], ["N", "2i", 0.4361, 0.2502, 0.493], ["N", "2i", 0.4799, 0.729, 0.6305], ["Cl", "2i", 0.4888, 0.3149, 0.1361]], "relaxed_in": "r²SCAN+rVV10", "starting_structure": "a measured one from the Crystallography Open Database"}, "ground_state": {"method": "r²SCAN+rVV10", "program": "our DFT code", "energy_above_hull_meV_per_atom": 396, "magnetic_order": "none"}, "notes_on_the_results": {"notes": ["What a shell has below the lowest energy that is counted, as in the 2s bands of N, O and F, is left out, so its count can be short. That limit may run through a band here, so the marks and centres of H 1s and N 2p may depend on it.", "The remaining notes are on the crystal's structure and ground state.", "Its volume ends 8% smaller than in the measured structure from which it began. The calculation leaves out thermal and zero-point expansion."]}, "run_times": {"this_property": ["Our DFT code, r²SCAN+rVV10 single point with density of states (34 atoms, 60 k-points, 540-point k-mesh for the density of states): 50 s on 16 vCPUs (AMD EPYC)."]}}